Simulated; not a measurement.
{"series": "Ag on Si's site in different crystals, at a charge of 0, as a scatterer of heat", "what_changes": "the host, in order of its own conductivity", "about": "These values are gathered from the members' own records, and the series may have further members that aren't given here. A pair of members is compared in the methods that have both. The methods disagree on it if two put it in opposite orders, each by more than any stated margin, and it's otherwise too close to tell if one is within that margin. Signs are counted likewise. A percentage is null where the mean size is within the margin. Agreement between methods doesn't show that they're right.", "quantities": [{"quantity": "the thermal resistivity that 1e20 defects per cm³ add at 300 K, in m K/kW", "methods_and_checks": ["Each value is from VASP's force constants in that method, our T-matrix for one defect, and phono3py's Boltzmann equation, with our own sum over the three lowest branches. HSE06 and PBEsol take part of their force constants from r²SCAN, so the three aren't independent. Scattering by free carriers is left out, and for dopants that give them the measured added resistivity is typically four times r²SCAN's. For other impurities r²SCAN's is typically off by a factor of 1.6, either way. Both missed our pass mark of 1.5. Defects nearly always lower the conductivity, so the tally of signs says little here."], "members": [{"member": "4H-SiC", "note": "It's at 2b (0.3333, 0.6667, 0.25).", "r²SCAN": 4.31, "HSE06": 4.28, "PBEsol": 4.57}, {"member": "3C-SiC", "r²SCAN": 3.41, "HSE06": 3.41, "PBEsol": 3.66}], "agreement": {"all methods": {"on_each_member's_sign": {"agree": 2, "disagree": 0}, "on_each_pair's_order": {"agree": 1, "disagree": 0}}, "HSE06 against r²SCAN": {"on_each_member's_sign": {"agree": 2, "disagree": 0}, "on_each_pair's_order": {"agree": 1, "disagree": 0}, "mean_difference": -0.015, "mean_absolute_difference_as_percent_of_the_mean_size": 0.4, "mean_absolute_difference_in_changes_between_members_as_percent_of_their_mean_size": 3.3}, "PBEsol against r²SCAN": {"on_each_member's_sign": {"agree": 2, "disagree": 0}, "on_each_pair's_order": {"agree": 1, "disagree": 0}, "mean_difference": 0.255, "mean_absolute_difference_as_percent_of_the_mean_size": 6.6, "mean_absolute_difference_in_changes_between_members_as_percent_of_their_mean_size": 1.1}}}, {"quantity": "the fall in the conductivity, as a mean over directions, at 300 K with 1e20 defects per cm³, in per cent", "methods_and_checks": ["Each value is from VASP's force constants in that method, our T-matrix for one defect, and phono3py's Boltzmann equation, with our own sum over the three lowest branches. HSE06 and PBEsol take part of their force constants from r²SCAN, so the three aren't independent. Scattering by free carriers is left out, and for dopants that give them the measured added resistivity is typically four times r²SCAN's. For other impurities r²SCAN's is typically off by a factor of 1.6, either way. Both missed our pass mark of 1.5. Defects nearly always lower the conductivity, so the tally of signs says little here."], "members": [{"member": "4H-SiC", "note": "It's at 2b (0.3333, 0.6667, 0.25).", "r²SCAN": 64.0, "HSE06": 66.0, "PBEsol": 65.4}, {"member": "3C-SiC", "r²SCAN": 61.9, "HSE06": 63.8, "PBEsol": 62.9}], "agreement": {"margin": 1.0, "all methods": {"on_each_member's_sign": {"agree": 2, "disagree": 0}, "on_each_pair's_order": {"agree": 1, "disagree": 0}}, "HSE06 against r²SCAN": {"on_each_member's_sign": {"agree": 2, "disagree": 0}, "on_each_pair's_order": {"agree": 1, "disagree": 0}, "mean_difference": 1.95, "mean_absolute_difference_as_percent_of_the_mean_size": 3.1, "mean_absolute_difference_in_changes_between_members_as_percent_of_their_mean_size": 4.8}, "PBEsol against r²SCAN": {"on_each_member's_sign": {"agree": 2, "disagree": 0}, "on_each_pair's_order": {"agree": 1, "disagree": 0}, "mean_difference": 1.2, "mean_absolute_difference_as_percent_of_the_mean_size": 1.9, "mean_absolute_difference_in_changes_between_members_as_percent_of_their_mean_size": 19.0}}}, {"quantity": "the guest's mean stiffness against being moved alone, as a change in per cent from that of the atom that it replaces", "methods_and_checks": ["Each value is from VASP's force constants in that method, our T-matrix for one defect, and phono3py's Boltzmann equation, with our own sum over the three lowest branches. HSE06 and PBEsol take part of their force constants from r²SCAN, so the three aren't independent. Scattering by free carriers is left out, and for dopants that give them the measured added resistivity is typically four times r²SCAN's. For other impurities r²SCAN's is typically off by a factor of 1.6, either way. Both missed our pass mark of 1.5."], "members": [{"member": "4H-SiC", "note": "It's at 2b (0.3333, 0.6667, 0.25).", "r²SCAN": -56.0, "HSE06": -56.0, "PBEsol": -53.0}, {"member": "3C-SiC", "r²SCAN": -56.0, "HSE06": -57.0, "PBEsol": -53.0}], "agreement": {"margin": 2.0, "all methods": {"on_each_member's_sign": {"agree": 2, "disagree": 0}, "on_each_pair's_order": {"agree": 0, "disagree": 0, "too_close_to_tell": 1}}, "HSE06 against r²SCAN": {"on_each_member's_sign": {"agree": 2, "disagree": 0}, "on_each_pair's_order": {"agree": 0, "disagree": 0, "too_close_to_tell": 1}, "mean_difference": -0.5, "mean_absolute_difference_as_percent_of_the_mean_size": 0.9, "mean_absolute_difference_in_changes_between_members_as_percent_of_their_mean_size": null}, "PBEsol against r²SCAN": {"on_each_member's_sign": {"agree": 2, "disagree": 0}, "on_each_pair's_order": {"agree": 0, "disagree": 0, "too_close_to_tell": 1}, "mean_difference": 3.0, "mean_absolute_difference_as_percent_of_the_mean_size": 5.4, "mean_absolute_difference_in_changes_between_members_as_percent_of_their_mean_size": null}}}]}